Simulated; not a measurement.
{"formula": "ZrCoAs", "space_group": "F-43m", "property": "lattice thermal conductivity", "of": {"temperature_K": 300}, "method": {"name": "the phonons' Boltzmann equation with three-phonon, four-phonon and isotope scattering, and wave-like tunnelling between branches, on forces from r²SCAN", "program": "The DFT code, phono3py 4.13 and FourPhonon 1.3, with our own scripts for the force constants", "known_error": "In our test of r²SCAN near 300 K on 44 crystals that are bonded in three dimensions, it lay typically 13% above single crystals' measured values and 50% above polycrystals', and one in ten was off by a factor of 2."}, "notes": ["The conductivity is a mean over directions, for the perfect lattice as it is at 0 K, whether or not that survives to this temperature.", "The force constants were fitted to the forces in 78 randomly displaced supercells, with Born charges found by perturbation theory with r²SCAN.", "The strongest bonds set the cubic forces' share, which says little of a loosely held atom.", "The carriers' medians are weighted by the heat that each mode carries, and that of the free path needn't be the product of the other two. These medians follow whichever modes still carry the heat, so more scattering can raise them.", "Branches are counted from the lowest at each wavevector.", "The phonons' mesh has 4,913 wavevectors, and a listed mode's share of the heat is that of all its equivalent wavevectors together. The modes nearest Γ also stand for the longer waves that the mesh misses, so their shares, and those of the lowest frequencies, depend on the mesh.", "Tunnelling between branches is in the conductivity, and is left out of the shares of the heat and of the medians.", "The grains' walls are taken to scatter every phonon.", "The crystal is taken as perfectly ordered, and any mixing of its elements on one kind of site, as in a solid solution, would usually lower the conductivity, and greatly if their masses differ widely.", "Wavevectors q are in the reciprocal axes of the conventional cell.", "The remaining notes are on the crystal's structure and ground state.", "The gap in r²SCAN is typically 20 to 30% too narrow, by our tests."], "values": {"conductivity_W_per_m_K": 23, "isotopically_pure_conductivity_W_per_m_K": 24, "conductivity_in_100_nm_grains_W_per_m_K": 15, "frequency_below_which_heat_is_carried_in_100_nm_grains_cm-1": {"50%": 142, "90%": 211}, "percent_of_heat_by_the_lowest_three_branches_in_100_nm_grains": 75, "lattice_thermal_diffusivity_mm2_per_s": 9.9, "isochoric_heat_capacity_MJ_per_m3_K": 2.34, "heat_carriers": {"median_free_path_nm": 39, "median_speed_km_per_s": 3.1, "median_lifetime_ps": 13, "percent_of_heat_capacity_that_carries_half_the_heat": 4.9}, "frequency_below_which_heat_is_carried_cm-1": {"50%": 129, "90%": 206}, "percent_of_heat_by_frequency_cm-1": {"0 to 25": 4, "25 to 50": 9, "50 to 75": 11, "75 to 100": 12, "100 to 125": 12, "125 to 150": 14, "150 to 175": 13, "175 to 200": 13, "200 to 225": 8, "225 to 250": 4, "over 250": 2}, "percent_of_heat_by_branch": {"1": 17, "2": 21, "3": 42, "4": 10, "5": 3, "6": 4, "7 to 9": 3}, "modes_that_carry_the_most_heat": [{"branch": 3, "at": "q = (1/17, 1/17, 1/17)", "equivalent_wavevectors": 8, "frequency_cm-1": 35, "speed_km_per_s": 5.9, "lifetime_ps": 73, "percent_of_heat": 2.8}, {"branch": 3, "at": "q = (3/17, 1/17, 1/17)", "equivalent_wavevectors": 24, "frequency_cm-1": 68, "speed_km_per_s": 5.9, "lifetime_ps": 31, "percent_of_heat": 2.5}, {"branch": 3, "at": "q = (2/17, 2/17, 0)", "equivalent_wavevectors": 12, "frequency_cm-1": 57, "speed_km_per_s": 5.8, "lifetime_ps": 37, "percent_of_heat": 1.6}, {"branch": 3, "at": "q = (2/17, 0, 0)", "equivalent_wavevectors": 6, "frequency_cm-1": 42, "speed_km_per_s": 6.1, "lifetime_ps": 50, "percent_of_heat": 1.4}, {"branch": 3, "at": "q = (3/17, 3/17, 1/17)", "equivalent_wavevectors": 24, "frequency_cm-1": 87, "speed_km_per_s": 5.6, "lifetime_ps": 19, "percent_of_heat": 1.2}, {"branch": 3, "at": "q = (4/17, 2/17, 0)", "equivalent_wavevectors": 24, "frequency_cm-1": 90, "speed_km_per_s": 5.7, "lifetime_ps": 18, "percent_of_heat": 1.2}, {"branch": 2, "at": "q = (1/17, 1/17, 1/17)", "equivalent_wavevectors": 8, "frequency_cm-1": 20, "speed_km_per_s": 3.5, "lifetime_ps": 90, "percent_of_heat": 1.2}, {"branch": 1, "at": "q = (1/17, 1/17, 1/17)", "equivalent_wavevectors": 8, "frequency_cm-1": 20, "speed_km_per_s": 3.5, "lifetime_ps": 90, "percent_of_heat": 1.2}], "heat_capacity_weighted_anharmonic_linewidth_percent_of_frequency": 0.43, "cubic_forces_at_classical_thermal_displacements_percent_of_harmonic": 11, "four_phonon_percent_of_heat_carrying_phonons_scattering": 8, "tunnelling_percent_of_conductivity": 1}, "structure": {"cell": {"a": 5.804}, "sites": [["Zr", "4a", 0, 0, 0], ["Co", "4c", 0.25, 0.25, 0.25], ["As", "4b", 0.5, 0.5, 0.5]], "relaxed_in": "r²SCAN", "starting_structure": "a calculated one from the Alexandria database"}, "ground_state": {"method": "r²SCAN", "program": "dft", "energy_above_hull_meV_per_atom": 0, "magnetic_order": "none"}, "notes_on_the_results": {"notes": ["The conductivity would be 10% higher without four-phonon scattering, and 4% lower in the relaxation-time approximation.", "Our own correction for the longest sound waves, which phono3py's mesh samples poorly, gives 4% of the conductivity.", "By the fitted force constants, the lowest optical mode at Γ is 218 cm⁻¹, with 64% of its kinetic energy on As and 26% on Co; and the lowest mode of the waves that double the cell, at X, is 131 cm⁻¹, moving the atoms mostly along the wavevector, with 51% of its kinetic energy on As and 49% on Zr. A mode can be low because its atoms are heavy, so these shares needn't show which atom is held most loosely.", "A separate calculation of its harmonic spectrum, by frozen waves, found no imaginary mode at its own wavevectors."]}, "run_times": {"this_property": ["Drawing of randomly displaced supercells: 1 s on 4 vCPUs (Intel Xeon).", "r²SCAN single point, 78 runs: from 15 s (18 atoms, 18 k-points) to 43 s (30 atoms, 18 k-points) on 4 vCPUs (AMD EPYC), summing to 35 min.", "r²SCAN single point, 4 runs (30 atoms): from 20 s to 44 s (both of those: 36 k-points) on 16 vCPUs, summing to 1.9 min.", "r²SCAN DFPT permittivity and Born charges with their ground state (3 atoms, 7×7×7 k-mesh, further k-points of its own for the field's response): 10 s on 4 vCPUs (AMD EPYC).", "phono3py and FourPhonon, phonon Boltzmann transport with three-phonon scattering and randomly sampled four-phonon processes, after a fit of force constants to given forces (3 atoms, 4,913 three-phonon q-points): 88 s on 16 vCPUs (AMD EPYC).", "Together these used 3.2 vCPU-hours."]}}